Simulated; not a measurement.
{"formula": "Sr2PdAl4Si3", "space_group": "P-4m2", "property": "relaxed structure and formation energy", "method": {"name": "r²SCAN", "program": "dft", "known_error": "On alloys and other crystals with few anions or none in our tests, it missed measured formation enthalpies by 0.05 eV per atom and volumes by 1.5% on average. Its competing phases and elements may have used any of our builds. Put on one zero, their energies agreed within 0.13 meV per atom in nine of ten, but about one magnetic run in fifty ended in another state."}, "notes": ["A learned potential took the relaxation's first steps, and DFT finished it. No distortion of lower symmetry was looked for, except any that an order of spins or orbitals brings, so the crystal may be unstable against one.", "The hull is built from a list of measured and predicted phases of these elements, in the same method. Most of those were relaxed by a learned potential and then loosely by DFT, which in a few left the potential's cell as it was.", "In our tests the cohesive energies of 22 transition metals missed by 0.4 eV per atom on average, and a compound carries its elements' errors in proportion.", "The states at the Fermi level are averaged over about 0.1 eV.", "A label such as Al1 counts that element's sites, in the structure's order.", "The formation energy is relative to fcc Sr (ferromagnetic in r²SCAN, unlike the real metal; the moments lower that metal by about 8 meV per Sr atom), fcc Pd (ferromagnetic in r²SCAN, unlike the real metal; the moments lower that metal by about 10 meV per Pd atom), fcc Al and diamond Si.", "Our list of phases has no other structure of this formula, so none was compared."], "structure": {"cell": {"a": 4.382, "c": 10.451}, "sites": [["Sr", "2g", 0, 0.5, 0.2439], ["Pd", "1a", 0, 0, 0], ["Al", "1c", 0.5, 0.5, 0.5], ["Al", "1d", 0, 0, 0.5], ["Al", "2g", 0, 0.5, 0.8781], ["Si", "1b", 0.5, 0.5, 0], ["Si", "2g", 0, 0.5, 0.6291]], "relaxed_in": "r²SCAN", "before_relaxation": {"source": "a calculated one from the Alexandria database", "space_group": "P-4m2", "cell": {"a": 4.423, "c": 10.407}, "sites": [["Sr", "2g", 0, 0.5, 0.2443], ["Pd", "1a", 0, 0, 0], ["Al", "1c", 0.5, 0.5, 0.5], ["Al", "1d", 0, 0, 0.5], ["Al", "2g", 0, 0.5, 0.878], ["Si", "1b", 0.5, 0.5, 0], ["Si", "2g", 0, 0.5, 0.6291]]}}, "values": {"formation_energy_eV_per_atom": -0.414, "energy_above_hull_meV_per_atom": 95, "cohesive_energy_eV_per_atom": 4.02, "band_gap_eV": 0.0, "states_at_fermi_level_per_eV_per_atom": 0.22, "unenhanced_sommerfeld_coefficient_mJ_per_K2_per_mol_of_atoms": 0.51, "density_g_per_cm3": 3.92, "volume_Å3_per_atom": 20.07, "magnetic_order": "none", "dimensions_of_bonding": 3, "is_polar": false, "nearest_neighbours_Å": {"Al–Si": 2.53, "Pd–Al": 2.53, "Sr–Al": 3.35}, "neighbours": {"Sr": "8 Al (4 at 3.35 and 4 at 3.46 Å), 2 Pd at 3.36 Å and 6 Si (2 at 3.36 and 4 at 3.37 Å) [1 more Si at 4.03 Å]", "Pd": "4 Al at 2.53 Å, 4 Si at 3.10 Å and 4 Sr at 3.36 Å", "Al1 and Al2": "4 Si at 2.57 Å, 4 Al at 3.10 Å and 4 Sr at 3.46 Å", "Al3": "2 Pd at 2.53 Å, 3 Si (2 at 2.53 and 1 at 2.60 Å) and 4 Sr at 3.35 Å", "Si1": "4 Al at 2.53 Å, 4 Pd at 3.10 Å and 4 Sr at 3.36 Å [distorted cuboctahedron]", "Si2": "5 Al (4 at 2.57 and 1 at 2.60 Å) and 4 Sr at 3.37 Å [1 more Sr at 4.03 Å]"}, "lowest_mixture_of_other_formulas": [{"formula": "SrAl2Si2", "space_group": "P-3m1", "share_of_atoms": 0.444, "formation_energy_eV_per_atom": -0.357, "structure_is_from": "the Materials Project"}, {"formula": "SrAlSi", "space_group": "P-6m2", "share_of_atoms": 0.267, "formation_energy_eV_per_atom": -0.466, "structure_is_from": "the Materials Project"}, {"formula": "Pd2Al3", "space_group": "P-3m1", "share_of_atoms": 0.222, "formation_energy_eV_per_atom": -0.804, "structure_is_from": "the Materials Project"}, {"formula": "Sr2PdSi3", "space_group": "Fmmm", "share_of_atoms": 0.067, "formation_energy_eV_per_atom": -0.701, "structure_is_from": "Alexandria"}], "energy_above_that_mixture_meV_per_atom": 95}, "notes_on_the_results": {"notes": ["No moments survive from a start with parallel spins.", "Its electrons could fill whole bands, but these overlap the next by at least 1.27 eV."]}, "run_times": {"relaxation_and_ground_state": ["The learned potential PET-MAD, first guess at the structure, which DFT may not use (10 atoms): 13 s on 4 vCPUs (AMD EPYC).", "r²SCAN single point, 4 runs (10 atoms): from 6 s (192 k-points, light settings) to 22 s (192 k-points, spin-polarised, light settings) on 4 vCPUs, summing to 51 s.", "r²SCAN relaxation, 2 runs (10 atoms): 9 s (196 k-points, 6 steps) and 10 s (432 k-points, 5 steps) on 16 vCPUs (AMD EPYC).", "r²SCAN single point with band energies (10 atoms, 256 k-points, bands at 115 k-points): 8 s on 16 vCPUs (AMD EPYC).", "Together these used 11 vCPU-minutes."]}}